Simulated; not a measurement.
{"formula": "K3YF6", "space_group": "P2_1/c", "property": "the optical frequencies, with the atoms that move in each", "method": {"name": "lattice dynamics at Γ, starting from the crystal as relaxed in B3LYP", "program": "our DFT code", "run_in": "B3LYP", "as_run": ["Our DFT code calculated the vibrations at Γ by perturbation theory in B3LYP, for the relaxed crystal. The force constants come from a coarser k-mesh than usual, and are corrected by the change that r²SCAN shows between the two."], "in_general": "The harmonic frequencies at the zone centre of the primitive cell are calculated in the ground state's own method and magnetic order, for a metal or an insulator. They leave out the longitudinal shift, anharmonicity and the rest of the zone, so they can't show that a crystal is stable. Against 15 or more crystals' measurements, r²SCAN's and HSE06's highest frequency was typically 2 or 3% off, more if soft. Our DFT code gives the force constants, or VASP the forces on displaced atoms, from which our own scripts take them. The scripts impose the crystal's symmetry and the acoustic sum rule, and find the modes."}, "notes": ["Our DFT code calculated the vibrations at Γ by perturbation theory in B3LYP, for the relaxed crystal. The force constants come from a coarser k-mesh than usual, and are corrected by the change that r²SCAN shows between the two."], "structure": {"cell": {"a": 6.383, "b": 6.621, "c": 11.067, "beta": 124.3}, "sites": [["K", "2a", 0, 0, 0], ["K", "4e", 0.2244, 0.0506, 0.7423], ["Y", "2d", 0.5, 0, 0.5], ["F", "4e", 0.1736, 0.1788, 0.4504], ["F", "4e", 0.2517, 0.7339, 0.4226], ["F", "4e", 0.3971, 0.0642, 0.2787]], "relaxed_in": "B3LYP", "starting_structure": "a calculated one from the Materials Project"}, "values": {"lowest_optical_vibration_at_Γ_in_cm⁻¹": 35, "highest_vibration_at_Γ_without_the_longitudinal_shift_in_cm⁻¹": 454}, "notes_on_the_results": {"notes": ["Optical vibrations at Γ in cm⁻¹, each with the element that has the largest share of its kinetic energy: 35 (60% F), 36 (64% F), 38 (54% F), 53 (81% F), 66 (80% F), 75 (70% K), 79 (38% K), 82 (41% K), 92 (73% K), 94 (68% F), 98 (73% K), 100 (91% K), 100 (77% F), 102 (71% F), 105 (46% F), 108 (65% K), 109 (81% K), 124 (80% K), 125 (74% F), 126 (46% K), 136 (48% K), 138 (76% K), 138 (72% K), 140 (72% K), 147 (51% K), 147 (57% F), 150 (52% F), 154 (52% F), 158 (44% F), 162 (59% K), 166 (50% F), 170 (45% F), 185 (69% F), 190 (70% F), 190 (94% F), 195 (67% F), 208 (100% F), 214 (56% F), 215 (87% F), 216 (100% F), 219 (97% F), 224 (65% F), 224 (56% F), 238 (78% F), 238 (99% F), 350 (100% F), 359 (100% F), 361 (100% F), 363 (74% F), 367 (73% F), 370 (73% F), 384 (99% F), 385 (71% F), 390 (73% F), 403 (68% F), 451 (100% F), 454 (100% F). In a polar crystal these are the transverse frequencies.", "Each element's frequency in cm⁻¹, if one of its atoms moved in every primitive cell, all in step, with the other atoms held, as a root mean square over sites and directions: K 128, Y 231 and F 248. The root mean square of all the frequencies at Γ, with the three acoustic ones as zero, is 217 cm⁻¹."]}, "run_times": {"this_calculation": ["Our DFT code, B3LYP DFPT Γ-point phonons with their ground state (20 atoms, 12 k-points): 27 min on 16 vCPUs (AMD EPYC).", "Our DFT code, r²SCAN DFPT Γ-point phonons with their ground state, 2 runs (20 atoms): 23 s (24 k-points) and 26 s (12 k-points) on 16 vCPUs.", "Together these used 7.5 vCPU-hours."]}}